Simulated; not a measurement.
{"material": "amorphous SiO₂/largely crystalline HfO₂ with an oxide layer of 75% Al and 25% W", "family": "dipole layers between amorphous silica and largely crystalline hafnia", "design": {"dopant": "W", "codopant": "Al", "share": 75}, "added_cations_1e14_per_cm2": {"Al": 5.44, "W": 1.81}, "method": "Learned potentials made this structure. NEP89 quenched the two films, and PET-MAD relaxed them, and then, with every mass set to 25 u, melted the middle of the stack at 5000 K, held it at 3200 K for 4.5 ps, cooled it to 1400 K in 9 ps and then to 100 K, and relaxed it. r²SCAN at 500 eV (PAW, Γ point, dipole correction) then relaxed it for up to 12 steps, towards 0.12 eV/Å. Atoms tagged 0 stayed where the potentials put them, and those tagged 2 moved as one body. The undoped stacks' and crystalline oxides' values were calculated beforehand in the DFT code, with the same PAW files. A threshold shift is the vacuum step of a blank, which is the same stack with a layer of HfO₂, less this stack's.", "check_against_measurements": "This method missed its check: for six elements, differences between mean shifts were 0.32 V off, where 0.25 was allowed and predicting no change gives 0.44. That supports a large change's direction, and not its size. The other quantities are unchecked. Measured with Al alone, in other stacks: +40 mV for each 10¹⁴/cm² (Suarez-Segovia et al., IEEE Electron Device Letters), and +0.12 V for 0.56 nm of its oxide (Zheng et al., IEEE Transactions on Electron Devices, 2022). No measured shift was compared for W.", "limits": "There is no silicon channel, gate metal or fixed charge, and the layer was put at the interface by hand. The potentials have no explicit long-range electrostatics. PET-MAD's energies favour large dipoles more than r²SCAN's do, so it probably exaggerates differences between layers. The slab's free faces can set its gap. The melt's height is fixed by an assumed volume for each oxide, which the added thickness mostly repeats.", "note": "This is one small glass. Its step scatters from glass to glass by 0.6 to 1.2 V, depending on the layer, so only the mean of many is a prediction. A state's shares are as the DFT code divides it among the atoms, and another division would give other shares.", "zero_of_the_shifts": "The blank only adds HfO₂ to HfO₂, which should shift nothing, yet its vacuum step lies 0.26 ± 0.05 V from that of the stack with no layer, for an unknown cause. So the zero of these shifts is unsure by about that much, and those from the blank were mostly more negative than the measured ones.", "threshold_shift_of_all_cells_V": {"mean": 0.065, "standard_error": 0.077, "cells": 125, "mean_from_the_stack_with_no_layer": 0.329}, "r2SCAN": {"vacuum_step_hafnia_less_silica_eV": -1.05, "slab_gap_eV": 3.079, "highest_filled_state_shares": {"O": 0.95, "Si": 0.0, "Hf": 0.05, "Al": 0.0, "W": 0.0}, "lowest_empty_state_shares": {"O": 0.4, "Si": 0.02, "Hf": 0.02, "Al": 0.01, "W": 0.56}, "threshold_shift_V": -0.652, "largest_force_left_eV_per_angstrom": 0.097, "dopants": {"Al": {"effective_coordination_number": 4.35, "oxygen_bond_angstrom": 1.808, "share_of_its_oxygens_on_Si": 0.22, "share_of_its_oxygens_on_Hf": 0.7}, "W": {"effective_coordination_number": 4.16, "oxygen_bond_angstrom": 1.825, "share_of_its_oxygens_on_Si": 0.22, "share_of_its_oxygens_on_Hf": 0.44}}, "Si_O_Si_bridges": 42, "oxygens_on_one_Si": 12, "O_O_bonds": 0}, "structure_from_the_learned_potentials": {"cell_angstrom": [10.5, 10.5, 29.0], "elements": "O O O O O Si Si Si Si O Si Si O O O O O O O O Si Si O O Si Si O O O O Si O O Si Si O O Si O O Si Si Si Si O Si O O O O O O Si Si O O O Si O O O O O Si O O O O O Si O O Hf O Hf Hf Hf Hf O O O O O O O O O O O Hf O O O O O O O O O O O O O O Hf Hf Hf O O O O O Hf Hf Hf O O O O O Hf Hf Hf Hf Hf Hf O Hf O Hf Hf O O O O O Hf Hf O O Hf O O O O Al Al O O O W O Al W O Al Al O O O O O O Al O O O", "tags": "01101001111001001110010101100011110000111111101110000111000000000011100122111121112121122122212112121221121221212121121212212222112211112122211211111111111111111111111", "positions_angstrom": [[1.5, 6.109, 8.677], [1.273, 2.691, 12.521], [10.389, 9.561, 11.804], [9.453, 1.032, 5.35], [7.223, 5.006, 14.604], [4.208, 8.184, 6.355], [9.647, 2.476, 6.145], [8.592, 5.436, 13.885], [0.407, 8.181, 11.125], [3.542, 7.64, 12.484], [7.067, 4.212, 9.55], [3.072, 6.487, 8.544], [7.533, 4.379, 8.046], [2.091, 5.298, 12.358], [8.498, 3.562, 5.732], [2.8, 2.696, 7.669], [3.586, 3.464, 11.562], [0.738, 7.494, 12.56], [7.353, 5.65, 10.206], [9.347, 2.106, 7.708], [7.524, 4.675, 6.46], [0.634, 3.446, 13.877], [7.769, 8.031, 7.789], [2.411, 1.584, 10.157], [6.704, 9.218, 7.819], [0.387, 7.252, 8.953], [8.128, 6.226, 12.518], [3.265, 4.152, 5.585], [8.193, 6.123, 6.075], [9.105, 8.671, 5.549], [2.601, 2.196, 11.697], [9.246, 6.697, 14.791], [9.079, 0.332, 9.836], [10.316, 0.871, 15.581], [9.963, 10.041, 5.861], [0.976, 9.902, 5.342], [5.645, 8.907, 6.634], [2.952, 1.328, 8.534], [6.035, 2.791, 12.254], [0.384, 2.232, 14.93], [6.79, 6.264, 11.591], [4.38, 7.874, 11.079], [7.142, 1.958, 11.397], [5.114, 3.876, 11.453], [9.893, 7.168, 10.262], [2.338, 2.895, 6.112], [6.257, 0.728, 10.752], [3.75, 6.826, 10.007], [5.49, 3.886, 9.862], [3.351, 7.867, 7.708], [0.69, 3.065, 5.98], [9.98, 10.101, 7.484], [4.397, 5.188, 6.223], [5.178, 10.358, 9.935], [5.919, 9.141, 9.196], [4.12, 5.758, 14.398], [5.934, 4.643, 6.02], [2.359, 10.478, 5.957], [3.961, 5.355, 7.791], [3.424, 9.337, 5.535], [2.252, 0.192, 7.589], [2.692, 1.472, 5.362], [4.458, 0.77, 8.797], [8.807, 7.499, 6.682], [10.143, 7.243, 7.545], [4.354, 6.725, 5.608], [1.296, 8.433, 9.757], [7.797, 2.949, 10.267], [6.783, 1.643, 17.969], [9.003, 0.622, 8.265], [7.481, 0.161, 7.835], [3.484, 1.207, 12.799], [3.835, 4.981, 23.229], [4.985, 3.23, 23.654], [4.032, 9.464, 17.333], [2.334, 4.67, 19.262], [6.65, 8.719, 19.264], [9.86, 8.526, 13.791], [10.235, 3.239, 23.658], [4.059, 4.35, 16.799], [10.353, 8.027, 16.992], [2.099, 8.726, 18.14], [2.543, 3.237, 23.605], [5.953, 4.63, 18.238], [5.306, 4.981, 21.84], [3.817, 0.835, 18.141], [6.035, 9.513, 17.3], [5.305, 8.483, 21.838], [10.232, 10.238, 23.653], [6.989, 0.501, 16.25], [7.79, 10.237, 23.603], [7.832, 8.486, 21.646], [5.306, 1.484, 21.835], [6.032, 7.598, 13.908], [2.541, 10.234, 23.6], [1.244, 10.416, 19.878], [8.622, 5.752, 18.024], [2.585, 1.489, 21.646], [4.592, 8.776, 19.174], [2.583, 8.488, 21.641], [8.751, 1.15, 15.834], [4.982, 10.233, 23.65], [4.98, 6.731, 23.653], [6.26, 6.611, 16.557], [1.659, 7.177, 16.77], [1.171, 10.239, 22.128], [2.328, 1.646, 19.331], [7.834, 4.985, 21.648], [10.231, 6.736, 23.654], [3.751, 7.405, 16.796], [7.789, 6.74, 23.604], [1.632, 4.423, 14.754], [6.424, 3.233, 22.128], [10.322, 9.821, 18.459], [1.174, 3.24, 22.13], [5.39, 1.834, 15.892], [6.597, 6.788, 19.969], [7.835, 1.489, 21.647], [6.616, 10.468, 20.069], [7.792, 3.237, 23.605], [8.412, 7.276, 16.736], [3.833, 8.482, 23.226], [9.084, 8.486, 23.231], [7.467, 5.046, 19.434], [6.42, 6.733, 22.129], [9.087, 4.986, 23.232], [2.539, 6.738, 23.596], [3.838, 1.483, 23.229], [1.414, 6.532, 19.952], [5.073, 2.805, 17.916], [6.422, 10.234, 22.128], [0.055, 8.488, 21.841], [3.853, 3.151, 19.511], [1.198, 3.22, 20.074], [3.865, 6.121, 19.079], [1.663, 5.322, 17.373], [9.087, 1.488, 23.232], [2.948, 7.804, 19.725], [0.057, 1.492, 21.842], [2.584, 4.983, 21.644], [1.169, 6.737, 22.125], [8.384, 8.633, 18.303], [1.613, 7.283, 14.81], [0.055, 4.987, 21.839], [3.474, 10.187, 15.386], [7.642, 1.43, 19.682], [4.81, 5.913, 17.473], [0.501, 0.438, 17.001], [5.558, 5.29, 12.106], [2.014, 2.886, 17.75], [4.17, 1.091, 14.56], [7.978, 9.01, 15.417], [2.392, 3.83, 16.292], [2.666, 6.399, 13.516], [0.088, 10.11, 14.585], [6.878, 9.051, 13.981], [5.883, 6.174, 14.828], [5.948, 0.06, 14.35], [7.063, 3.122, 20.012], [9.738, 4.292, 13.601], [5.982, 7.634, 11.281], [4.159, 9.485, 10.862], [8.295, 1.332, 12.285], [8.883, 10.402, 11.512], [9.117, 0.653, 19.122], [8.192, 9.195, 12.771], [3.106, 2.343, 15.2]]}, "structure_after_r2SCAN": {"cell_angstrom": [10.5, 10.5, 29.0], "elements": "O O O O O Si Si Si Si O Si Si O O O O O O O O Si Si O O Si Si O O O O Si O O Si Si O O Si O O Si Si Si Si O Si O O O O O O Si Si O O O Si O O O O O Si O O O O O Si O O Hf O Hf Hf Hf Hf O O O O O O O O O O O Hf O O O O O O O O O O O O O O Hf Hf Hf O O O O O Hf Hf Hf O O O O O Hf Hf Hf Hf Hf Hf O Hf O Hf Hf O O O O O Hf Hf O O Hf O O O O Al Al O O O W O Al W O Al Al O O O O O O Al O O O", "tags": "01101001111001001110010101100011110000111111101110000111000000000011100122111121112121122122212112121221121221212121121212212222112211112122211211111111111111111111111", "positions_angstrom": [[1.5, 6.109, 8.677], [1.064, 2.66, 12.35], [10.28, 9.543, 11.814], [9.453, 1.032, 5.35], [6.995, 4.983, 14.474], [4.208, 8.184, 6.355], [9.647, 2.476, 6.145], [8.363, 5.393, 13.732], [0.25, 8.167, 11.103], [3.295, 7.697, 12.42], [6.96, 4.234, 9.516], [3.072, 6.487, 8.544], [7.533, 4.379, 8.046], [1.924, 5.34, 12.046], [8.498, 3.562, 5.732], [2.8, 2.696, 7.669], [3.444, 3.441, 11.494], [0.515, 7.406, 12.504], [7.104, 5.736, 10.07], [9.347, 2.106, 7.708], [7.524, 4.675, 6.46], [0.374, 3.421, 13.66], [7.769, 8.031, 7.789], [2.294, 1.57, 10.063], [6.704, 9.218, 7.819], [0.368, 7.225, 8.954], [7.938, 6.211, 12.384], [3.265, 4.152, 5.585], [8.193, 6.123, 6.075], [9.105, 8.671, 5.549], [2.433, 2.187, 11.582], [9.039, 6.6, 14.664], [9.062, 0.369, 9.84], [10.049, 0.928, 15.477], [9.963, 10.041, 5.861], [0.976, 9.902, 5.342], [5.645, 8.907, 6.634], [2.952, 1.328, 8.534], [5.881, 2.77, 12.216], [0.132, 2.295, 14.819], [6.588, 6.289, 11.493], [4.218, 7.922, 11.078], [7.067, 1.994, 11.408], [4.974, 3.842, 11.376], [9.788, 7.156, 10.189], [2.338, 2.895, 6.112], [6.257, 0.716, 10.743], [3.701, 6.826, 10.006], [5.391, 3.821, 9.794], [3.351, 7.867, 7.708], [0.69, 3.065, 5.98], [9.98, 10.101, 7.484], [4.397, 5.188, 6.223], [5.168, 10.353, 9.926], [5.919, 9.14, 9.196], [3.85, 5.731, 14.179], [5.934, 4.643, 6.02], [2.359, 10.478, 5.957], [3.961, 5.355, 7.791], [3.424, 9.337, 5.535], [2.252, 0.192, 7.589], [2.692, 1.472, 5.362], [4.458, 0.77, 8.797], [8.807, 7.499, 6.682], [10.143, 7.243, 7.545], [4.354, 6.725, 5.608], [1.223, 8.413, 9.794], [7.718, 3.047, 10.33], [6.363, 1.527, 17.717], [9.003, 0.622, 8.265], [7.481, 0.161, 7.835], [3.27, 1.136, 12.606], [3.316, 4.83, 22.912], [4.466, 3.079, 23.336], [3.718, 9.328, 17.073], [1.886, 4.522, 18.963], [6.29, 8.559, 19.011], [9.659, 8.524, 13.8], [9.716, 3.089, 23.34], [3.688, 4.262, 16.554], [9.997, 8.008, 16.703], [1.752, 8.654, 17.897], [2.024, 3.087, 23.287], [5.559, 4.53, 17.974], [4.786, 4.831, 21.522], [3.411, 0.679, 17.89], [5.725, 9.425, 17.036], [4.785, 8.332, 21.52], [9.712, 10.088, 23.335], [6.702, 0.44, 16.029], [7.271, 10.086, 23.286], [7.313, 8.336, 21.328], [4.787, 1.334, 21.518], [5.852, 7.547, 13.817], [2.021, 10.084, 23.283], [0.748, 10.269, 19.617], [8.283, 5.59, 17.778], [2.065, 1.339, 21.328], [4.246, 8.545, 18.87], [2.063, 8.338, 21.323], [8.469, 1.159, 15.681], [4.463, 10.083, 23.333], [4.461, 6.581, 23.335], [5.907, 6.533, 16.395], [1.284, 7.079, 16.585], [0.651, 10.089, 21.81], [1.848, 1.493, 18.97], [7.314, 4.835, 21.331], [9.712, 6.585, 23.336], [3.379, 7.27, 16.585], [7.269, 6.589, 23.286], [1.405, 4.444, 14.439], [5.905, 3.083, 21.811], [9.896, 9.69, 18.196], [0.655, 3.089, 21.812], [5.107, 1.8, 15.644], [6.178, 6.611, 19.664], [7.316, 1.338, 21.33], [6.106, 10.324, 19.766], [7.273, 3.086, 23.287], [8.044, 7.111, 16.515], [3.314, 8.332, 22.909], [8.564, 8.336, 22.914], [7.075, 4.891, 19.156], [5.901, 6.582, 21.811], [8.567, 4.835, 22.915], [2.02, 6.588, 23.279], [3.319, 1.332, 22.911], [0.975, 6.428, 19.611], [4.671, 2.716, 17.709], [5.902, 10.084, 21.81], [-0.464, 8.338, 21.524], [3.387, 3.001, 19.249], [0.717, 3.07, 19.743], [3.434, 5.949, 18.841], [1.247, 5.193, 17.069], [8.568, 1.338, 22.915], [2.556, 7.67, 19.455], [-0.463, 1.341, 21.524], [2.065, 4.833, 21.326], [0.65, 6.587, 21.807], [8.034, 8.413, 18.091], [1.349, 7.285, 14.664], [-0.465, 4.837, 21.522], [3.204, 10.082, 15.144], [7.143, 1.273, 19.404], [4.413, 5.814, 17.256], [0.194, 0.493, 16.924], [5.395, 5.274, 12.004], [1.658, 2.8, 17.438], [3.903, 1.021, 14.376], [7.787, 8.967, 15.21], [2.05, 3.761, 16.004], [2.369, 6.369, 13.324], [-0.133, 10.167, 14.498], [6.673, 9.01, 13.779], [5.59, 6.1, 14.647], [5.708, -0.001, 14.134], [6.515, 2.968, 19.703], [9.476, 4.239, 13.389], [5.816, 7.688, 11.29], [4.084, 9.527, 10.818], [8.234, 1.376, 12.288], [8.802, 10.436, 11.502], [8.597, 0.46, 18.819], [8.035, 9.183, 12.635], [2.791, 2.253, 14.967]]}, "run_times": ["melt and quench of 2 cells with the learned potential PET-MAD, 64 runs (167 atoms): 2,477 to 5,431 s each on 4 vCPUs (AMD EPYC, Intel Xeon).", "r²SCAN relaxation, 128 runs (167 atoms): 90 to 1,024 s each on 16 vCPUs (AMD EPYC, Intel Xeon).", "HSE06 single point, 4 runs (167 atoms): 403 to 511 s each on 16 vCPUs (AMD EPYC)."]}